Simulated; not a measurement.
{"formula": "Co2C", "space_group": "Pnnm", "property": "electron–phonon coupling and superconductivity", "method": {"name": "An attempt at harmonic phonons and their coupling to the electrons by linear response in r²SCAN, without spin–orbit coupling, and then at the isotropic Eliashberg equations, with an assumed μ* of 0.13, the conventional value (arXiv:cond-mat/9604124), which we take at the phonons' root mean square energy", "program": "dft", "known_error": "In our tests on 39 superconductors it gave 0.3 to 5.5 times the measured transition temperature, and typically 1.3 times, on 20 its λ was typically 1.5 times the value inferred from experiment, and a few metals that hardly superconduct, or don't, got transitions of up to 12 K."}, "notes": ["The remaining notes are on the crystal's structure and ground state.", "r²SCAN puts the magnetic metals Cr, Fe and Co too low in energy beside many of their compounds, so one that has been made can seem unstable, most of all where that element is among its competing phases.", "r²SCAN can give a metal moments that are too large, or that the real one lacks, and can choose the wrong order."], "caution": "Some of these results are doubtful; see the notes after them.", "structure": {"cell": {"a": 4.293, "b": 4.41, "c": 2.855}, "sites": [["Co", "4g", 0.2591, 0.3469, 0], ["C", "2a", 0, 0, 0]], "relaxed_in": "r²SCAN", "starting_structure": "a measured one from the Crystallography Open Database"}, "values": {"electron_phonon_coupling_lambda": null, "superconducting_temperature_K": null}, "ground_state": {"method": "r²SCAN", "program": "dft", "energy_above_hull_meV_per_atom": 251, "magnetic_order": "antiferromagnetic"}, "notes_on_the_results": {"notes": ["No value is given. The ground state has moments, which a run in PBEsol didn't keep, and this calculation is of the crystal without them.", "The run's numbers follow all the same. They may be far off.", "The DFT code relaxed the crystal again in r²SCAN, where its volume is 1.5% smaller and its cell's proportions change by 3%. Linear response gave its harmonic phonons and their coupling to the electrons, on a mesh that stands for a supercell 11 Å wide. The electrons' smearing of 0.4 eV, with which the phonons were calculated, can hide a weak charge-density wave. For the sums over the Fermi surface, the phonons and their coupling were interpolated onto a much denser mesh.", "Coupling: λ = 0.17, with 0.85 states per eV per atom at r²SCAN's Fermi level. The phonons that couple have a logarithmic mean of 29.2 meV and a root mean square of 42.4 meV, so λ⟨ω²⟩ = 299 meV². That product goes inversely as the mass of the atoms that move, so it weighs light atoms most, and compares the strength of scattering only between crystals of like masses. The highest phonon is 95.8 meV.", "Phonons under 26.1 meV give half of λ. By wavevector, the 42% of the zone that couples most strongly gives half. The three lowest of the 18 branches give 30%. By the atoms that move, Co gives 0.13 and C gives 0.04.", "Transition: the isotropic Eliashberg equations give none down to 0.1 K with an assumed repulsion of μ* = 0.13, or even 0.10.", "The coupling makes the electrons 1 + λ = 1.17 times as heavy, and with that their heat capacity over the temperature is γ = 7.02 mJ/(mol K²) per formula unit. The bands alone give a plasma energy of E = 3.7 eV and a Fermi speed of v = 0.24 × 10⁶ m/s, in the mean over directions. With no isotropic transition, no gap, penetration depth or coherence length is given.", "With an eighth of the points on the mesh for the Fermi surface, λ comes out 5% higher. That is usually mostly the coarser mesh's own error, and no error bar. The full mesh's density of states is within 3% of the converged one. The phonons' own mesh wasn't refined. At q = (0, 0.5, 0), q = (0, 0.5, 0.5), q = (0.5, 0, 0), q = (0.5, 0, 0.5), q = (0.5, 0.5, 0) and q = (0.5, 0.5, 0.5) in the reciprocal axes of the cell that is given, where a distortion would double the primitive cell, the phonons are merely interpolated, so an instability there could be missed."]}, "run_times": {"this_property": ["r²SCAN single point, 2 runs (6 atoms): 6 s (160 k-points) and 18 s (1,536 k-points) on 4 vCPUs.", "r²SCAN relaxation (6 atoms, 648 k-points, 9 steps): 27 s on 4 vCPUs (Intel Xeon).", "r²SCAN DFPT electron–phonon coupling with its ground state, Boltzmann resistivity and Eliashberg equations (6 atoms, 972 k-points, 36-point q-mesh, 18,432-point fine k- and q-mesh): 3.2 h on 60 vCPUs (Intel Xeon).", "Together these used 190 vCPU-hours."]}}